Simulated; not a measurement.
{"formula": "AlTa(PO4)2(SO4)", "space_group": "Cc", "property": "electric field gradients and quadrupole couplings", "method": {"name": "r²SCAN", "program": "dft", "known_error": "In our tests on 74 crystals, 83 quadrupole couplings of various elements lay typically 10% from the measured ones, and within 25% four times in five, though small ones can be far off."}, "notes": ["The gradients are for atoms at rest. Vzz is the tensor's principal value of largest size. A coupling is the size of eQVzz/h, for the isotope's tabulated quadrupole moment Q (Stone, IAEA, INDC(NDS)-0833, 2021). A site's number counts its element's sites in the structure's order.", "Spin–orbit coupling is left out, which can move the gradients at and beside Ta. In our tests it moved some heavy elements' by next to nothing, and Bi's in Bi₂Se₃ by over half.", "The remaining notes are on the crystal's structure and ground state.", "In a wide-gap oxide of Ti, V, Nb, Ta, Mo or W, the gap in r²SCAN is typically 0 to 15% below the measured edge of absorption, by our tests."], "values": {"sites": {"Al": {"Vzz_1e21_V_per_m2": 2.64, "asymmetry": 0.06, "Vzz_axis": "towards a neighbouring O", "isotope": "27Al", "quadrupole_coupling_size_MHz": 9.36, "highest_NQR_line_MHz": 2.81}, "Ta": {"Vzz_1e21_V_per_m2": -18.5, "asymmetry": 0.54, "isotope": "181Ta", "quadrupole_coupling_size_MHz": 1415, "highest_NQR_line_MHz": 294}, "P1": {"Vzz_1e21_V_per_m2": -4.78, "asymmetry": 0.42}, "P2": {"Vzz_1e21_V_per_m2": -4.43, "asymmetry": 0.35}, "S": {"Vzz_1e21_V_per_m2": -2.9, "asymmetry": 0.28, "isotope": "33S", "quadrupole_coupling_size_MHz": 4.86, "highest_NQR_line_MHz": 2.46}, "O1": {"Vzz_1e21_V_per_m2": 10.7, "asymmetry": 0.03, "isotope": "17O", "quadrupole_coupling_size_MHz": 6.64, "highest_NQR_line_MHz": 1.99}, "O2": {"Vzz_1e21_V_per_m2": 10.6, "asymmetry": 0.06, "isotope": "17O", "quadrupole_coupling_size_MHz": 6.59, "highest_NQR_line_MHz": 1.98}, "O3": {"Vzz_1e21_V_per_m2": 9.64, "asymmetry": 0.01, "isotope": "17O", "quadrupole_coupling_size_MHz": 5.97, "highest_NQR_line_MHz": 1.79}, "O4": {"Vzz_1e21_V_per_m2": 14.7, "asymmetry": 0.09, "isotope": "17O", "quadrupole_coupling_size_MHz": 9.1, "highest_NQR_line_MHz": 2.72}, "O5": {"Vzz_1e21_V_per_m2": 9.56, "asymmetry": 0.09, "isotope": "17O", "quadrupole_coupling_size_MHz": 5.92, "highest_NQR_line_MHz": 1.77}, "O6": {"Vzz_1e21_V_per_m2": 9.43, "asymmetry": 0.03, "isotope": "17O", "quadrupole_coupling_size_MHz": 5.84, "highest_NQR_line_MHz": 1.75}, "O7": {"Vzz_1e21_V_per_m2": 14.7, "asymmetry": 0.11, "isotope": "17O", "quadrupole_coupling_size_MHz": 9.12, "highest_NQR_line_MHz": 2.73}, "O8": {"Vzz_1e21_V_per_m2": 14.7, "asymmetry": 0.08, "isotope": "17O", "quadrupole_coupling_size_MHz": 9.08, "highest_NQR_line_MHz": 2.72}, "O9": {"Vzz_1e21_V_per_m2": 14.3, "asymmetry": 0.1, "isotope": "17O", "quadrupole_coupling_size_MHz": 8.84, "highest_NQR_line_MHz": 2.65}, "O10": {"Vzz_1e21_V_per_m2": 9.34, "asymmetry": 0.08, "isotope": "17O", "quadrupole_coupling_size_MHz": 5.78, "highest_NQR_line_MHz": 1.73}, "O11": {"Vzz_1e21_V_per_m2": 10.5, "asymmetry": 0.06, "isotope": "17O", "quadrupole_coupling_size_MHz": 6.52, "highest_NQR_line_MHz": 1.96}, "O12": {"Vzz_1e21_V_per_m2": 10.6, "asymmetry": 0.11, "isotope": "17O", "quadrupole_coupling_size_MHz": 6.55, "highest_NQR_line_MHz": 1.96}}}, "structure": {"cell": {"a": 14.701, "b": 8.468, "c": 8.758, "beta": 124.3}, "sites": [["Al", "4a", -0.003, 0.2479, -0.0013], ["Ta", "4a", 0.217, 0.2587, 0.6467], ["P", "4a", 0.0934, 0.4697, 0.8118], ["P", "4a", 0.4675, 0.4091, 0.8063], ["S", "4a", 0.254, 0.1159, 0.3194], ["O", "4a", 0.0311, 0.3689, 0.8616], ["O", "4a", 0.024, 0.424, 0.1493], ["O", "4a", 0.0717, 0.1712, 0.4741], ["O", "4a", 0.1518, 0.1801, 0.1647], ["O", "4a", 0.1682, 0.3623, 0.7792], ["O", "4a", 0.1822, 0.4319, 0.483], ["O", "4a", 0.2638, 0.1329, 0.4963], ["O", "4a", 0.258, 0.0588, 0.798], ["O", "4a", 0.346, 0.1889, 0.3283], ["O", "4a", 0.3685, 0.3284, 0.7974], ["O", "4a", 0.4696, 0.4182, 0.3427], ["O", "4a", 0.4596, 0.3739, 0.631]], "relaxed_in": "r²SCAN", "starting_structure": "a calculated one from the Materials Project"}, "ground_state": {"method": "r²SCAN", "program": "dft", "energy_above_hull_meV_per_atom": 25, "magnetic_order": "none"}, "notes_on_the_results": {"notes": ["Among the atoms of Al, Vzz lies along 2 different directions.", "By Löwdin's projections, Al's p orbital along the axis of Vzz holds 0.39 electrons, and the two across it 0.41 each on average. These counts move charge from anions to cations, so they compare only between sites with like neighbours, and to about 0.03 electron. In our tests an imbalance of under 0.2 electron followed the gradient poorly."]}, "run_times": {"this_property": ["r²SCAN single point with electric field gradients (34 atoms, 108 k-points): 23 s on 16 vCPUs (AMD EPYC).", "r²SCAN single point (34 atoms, 108 k-points): 45 s on 16 vCPUs (AMD EPYC).", "Together these used 18 vCPU-minutes."]}}